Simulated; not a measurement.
{"film": "amorphous InGaZnO₄ of low density (4.75 g/cm³)", "defect": "an oxygen vacancy", "series": "Oxygen vacancies in amorphous InGaZnO₄ of low density (4.75 g/cm³), from site to site", "method": "Plane-wave PAW DFT in our DFT code, at the one k-point (¼, ¼, ¼) and at the film's own fixed lattice. r²SCAN found the structures, with the middle of a smooth cutoff at 330 eV in the searches and then at 540 eV. HSE06, DD-PBE0 and HISS are single points at those structures, at 510 eV. DD-PBE0 has 1/ε∞ = 0.337 of exact exchange, by the film's calculated ε∞, and HISS is a double range-separated hybrid. An even number of electrons was relaxed without spin, and then tested for a lower magnetic state in r²SCAN, but in the hybrids only at saddles with a narrow gap. \"HSE06, relaxed\" is no single point, but has each structure converged again in HSE06. At each charge DFT relaxed starting structures about the site, and for a full shell that stayed there a learned potential proposed more. The lowest form at the site was taken, which needn't be the lowest in the cell. Where hops were searched, it then settled, step by step, into any lower minimum that it reaches with its electrons kept, either over less than 0.2 eV or, if that minimum is no hop away, by a way no higher than its lowest hop. Values are for the settled form unless they say otherwise. A vacancy lies at that O site of the perfect film which is left over when all O are matched to those by the least movement, so it can move while trapped electrons stay on some of the same metals. An ionised one often settles at another site, and its main level then includes that move. Annealing, which wasn't done, would let an ionised one find lower sites and the glass close up further about it, and so raise its levels. A formation energy has the Fermi level at the conduction edge, counts O from ½O₂ and H from ½H₂ at rest, and has Kumagai and Oba's correction for a charge's images. A level (q/q′) is the Fermi level at which those charges tie. Levels are counted from the same method's conduction edge in the perfect cell, with its atoms at rest, so a negative one is in the gap and a positive one in the band. That edge is at Γ, from a 2×2×2 mesh. Electrons that spread over more than a quarter of the atoms are the band's, and give no value. Atoms' shares and charges, lengths and harmonic wavenumbers are r²SCAN's. A free energy adds the ideal gas and three modes for each atom that comes or goes, and no other change in the film's vibrations or edges. To see whether the glass itself had relaxed, each full shell's form was undone, with any missing O put back in the best of up to 25 holes. A form one hop away wasn't, and may include such a gain. It's the end of one of the lowest few hops, and others may end lower. In, Ga and Zn count as bonded to O within 2.65, 2.35 and 2.5 Å, and to H within 2.45, 2.2 and 2.25. A bond to O is broken or made if it passes that by 0.15 Å on both sides. Coordinates are in Å from the O, the vacant site, the H or the middle of two H.", "film's_making": "The film is modelled by 8 cubic, periodic and stoichiometric cells of 168 atoms, with no surface and no hydrogen of their own. A learned potential cooled each from a melt, at 10 K/ps from 1,900 to 700 K, in a swollen box that it then released, which left it less dense, with wider voids. r²SCAN relaxed the cells to zero pressure, though a cube keeps a shear stress of about 1 GPa, and aged them: it put a vacancy (neutral, and +2) or a proton at each O, or a hydride beside each metal atom, relaxed, undid that and relaxed again, and kept any form that was over 0.04 eV lower with no O–O or metal–metal bond. A wider search can still find lower ones. A sputtered or ALD film isn't made so, and its structure may differ.", "known_errors": "At 34 sites r²SCAN's search was repeated with twice the effort and another seed. Of their 60 forms, 49 kept their energy within 0.05 eV. Seven came out lower, by up to 0.4 eV (about 30% of r²SCAN's gap), and four higher, by up to 0.75. Forms in five compositions were relaxed again in cells eight times as large, in r²SCAN at the lower cutoff and with no new search. Some bare vacancies then gave their electrons to the band, and fell by 0.4 to 1.5 eV (30% of r²SCAN's gap or more), so the small cell can hold forms that a film wouldn't. They were all three neutral ones whose filled level lay within 0.3 eV of the conduction edge, three of 13 from there to 0.7, and seven of nine at +1 within 0.6, but none of 13 deeper forms. With electrons kept at the defect, 39 levels moved by 0.05 eV (root mean square; 4% of that gap), and 81 formation energies by 0.06, but 20 others, in which more than five atoms move over 0.5 Å, by 0.18 (15%). At the same structures, 16 r²SCAN levels differed in VASP by 0.04 eV, and 40 formation energies by 0.07 (root mean squares; 3 and 5% of the gap). From each method's conduction edge, 29 levels lay on average 0.57 eV higher in r²SCAN than in the RPA with G₀W₀'s edge, and 0.40 higher in HSE06 (19 and 14% of G₀W₀'s gap). DD-PBE0's and HISS's differed from the RPA's by 2 and 5% of it (root mean squares), though their gaps are 17% wider. Where the ionised vacancy barely stays at its site, how far it settles depends on the search. ", "lab_check": "We found no measured thermodynamic level or formation energy of this defect in an amorphous film, so those and their trends with composition are unchecked. In crystalline ZnO, each method makes the vacancy deep, with no stable +1 charge, as is observed. Its filled level's depth there was 32% (1.0 eV) less than its absorption peak's energy in HSE06, which misses our bar of 0.8 eV, and 9 to 11% less in DD-PBE0 and HISS. With no bar set, 53 neutral vacancies' filled levels in amorphous InGaZnO₄ were compared with the mean optical depths of states in two sorts of transistor, which were put down to vacancies only by comparison with DFT. On average HSE06's were 17 and 31% too shallow, DD-PBE0's 36 and 13% too deep, and HISS's within 15%. HSE06's gap of amorphous InGaZnO₄ is 21% under measured ones, and DD-PBE0's and HISS's are 8 to 9% over.", "cell": {"atoms": "In24 Ga24 Zn24 O96", "side_Å": 13.65, "film's_density_g/cm³": 4.75}, "site": "cell 3, site 92 (In3), an O that was chosen at random, apart from its cell's others, but its defect then led to a lower form of the cell, in which it needn't be a typical one", "that_O_in_the_perfect_film": {"its_metals_(and_how_many_O_each_has)": "In at 2.06 Å (5 O), In at 2.09 Å (5 O), In at 2.13 Å (6 O)", "Bader_charge_e": -1.26, "electron's_potential_energy_over_the_mean_at_O_eV": 0.38, "atoms_within_3.5_Å_xyz": "O 0.00 0.00 0.00; In 0.67 1.94 0.17; In -1.92 -0.77 -0.26; In 0.59 -0.61 1.96; O -1.54 -1.30 1.86; O 0.62 1.49 2.36; O 0.48 2.12 -1.88; O -2.25 0.18 -2.14; O 2.64 -1.08 1.54; Ga -1.04 1.41 -2.77; O -1.94 -2.89 -0.30"}, "cell's_gap_eV": {"r²SCAN": 1.26, "HSE06": 2.4, "DD-PBE0": 3.94, "HISS": 3.24, "HSE06, relaxed": 2.46}, "calculated_static_permittivity_in_the_correction": 8.0, "charges": [{"charge": "+2", "starting_structures": "25, of which 6 went to another place or bonding", "has_settled_at_another_O_site": {"its_metals_(and_how_many_O_each_has)": "Ga at 1.84 Å (4 O), In at 2.13 Å (5 O), In at 2.32 Å (6 O)", "Bader_charge_e": -1.3, "electron's_potential_energy_over_the_mean_at_O_eV": 0.08}, "from_the_chosen_site_Å": 3.11, "film's_change": {"furthest_move": "O by 1.82 Å", "move_over_0.5_Å": "8 O, 3 Zn and 3 In", "bonds_broken": "1 In–O and 3 Zn–O", "bonds_made": "3 In–O and 3 Zn–O"}, "atoms_within_3.5_Å_xyz": "O 1.17 0.70 1.19; Ga 1.66 1.12 -0.56; In -0.10 -0.53 2.25; O -1.96 -1.03 1.39; O 0.62 2.58 -1.07; O 1.98 0.37 -2.19; In -2.86 -1.16 -0.67; In 0.58 -0.85 -3.03; O -1.50 -1.34 -2.54; O 0.09 -2.68 2.04", "formation_energy_eV": {"r²SCAN": 3.35, "HSE06": 3.67, "DD-PBE0": 5.03, "HISS": 4.71, "HSE06, relaxed": 3.71}, "of_which_the_images'_correction_in_r²SCAN_eV": 0.62, "a_lower_form_one_hop_away": {"hop": "the vacancy moves", "barrier_in_r²SCAN_eV": 0.75, "formation_energy_eV": {"r²SCAN": 3.12, "HSE06": 3.31, "DD-PBE0": 4.65, "HISS": 4.24, "HSE06, relaxed": 3.37}}, "formation_energy_at_the_chosen_site,_before_it_settles_eV": {"r²SCAN": 3.86, "HSE06": 4.15, "DD-PBE0": 5.5, "HISS": 5.14, "HSE06, relaxed": 4.19}}, {"charge": "+1", "starting_structures": "3, of which 1 gave electrons to the conduction band", "trapped_electrons": {"of_the_highest_filled_level": "In with 4 O has 26% (and gains 0.41 e), In with 4 O has 9% (and gains 0.17 e)", "closest_of_those_metals": "In–In at 3.81 Å, against 3.78 in the perfect film"}, "film's_change": {"furthest_move": "O by 0.32 Å"}, "trapped_electrons'_Kohn–Sham_level_eV": {"r²SCAN": -1.05, "HSE06": -1.57, "DD-PBE0": -2.84, "HISS": -2.03, "HSE06, relaxed": -1.48}, "formation_energy_eV": {"r²SCAN": 3.97, "HSE06": 4.05, "DD-PBE0": 4.81, "HISS": 4.8, "HSE06, relaxed": 4.06}, "of_which_the_images'_correction_in_r²SCAN_eV": 0.18}, {"charge": "0", "starting_structures": "28, of which 2 gave electrons to the conduction band", "trapped_electrons": {"in_a_bond_whose_level_is_mixed_with_r²SCAN's_highest_valence_state,_or_lies_under_it": "In with 4 O (and gains 0.67 e), In with 4 O (and gains 0.46 e)", "closest_of_those_metals": "In–In at 2.86 Å, against 3.78 in the perfect film"}, "film's_change": {"furthest_move": "In by 1.32 Å", "move_over_0.5_Å": "1 In", "bonds_broken": "1 In–O"}, "atoms_within_3.5_Å_xyz": "In -0.65 1.79 0.34; In -2.01 -0.62 -0.39; In 0.81 -0.59 2.21; O -1.27 -1.10 1.77; O 0.49 1.44 2.16; O 0.36 2.00 -1.71; O 2.69 -1.09 1.49; Ga -1.04 1.38 -2.81; O -1.94 -2.72 -0.27; O -2.22 -0.05 -2.52", "trapped_electrons'_Kohn–Sham_level_eV": {"HSE06": -2.05, "DD-PBE0": -3.37, "HISS": -2.6, "HSE06, relaxed": -2.07}, "formation_energy_eV": {"r²SCAN": 3.27, "HSE06": 3.1, "DD-PBE0": 3.27, "HISS": 3.57, "HSE06, relaxed": 3.1}}], "level_(+2/0)_from_the_conduction_edge_eV": {"r²SCAN": -0.04, "HSE06": -0.29, "DD-PBE0": -0.88, "HISS": -0.57, "HSE06, relaxed": -0.31}, "that_level_with_the_lower_forms_one_hop_away_eV": {"r²SCAN": 0.07, "HSE06": -0.11, "DD-PBE0": -0.69, "HISS": -0.33, "HSE06, relaxed": -0.13}, "stable_charge_at_the_conduction_edge,_before_any_hop": {"r²SCAN": "0", "HSE06": "0", "DD-PBE0": "0", "HISS": "0", "HSE06, relaxed": "0"}, "those_methods_agree_on_it": true, "levels_with_every_charge_at_the_chosen_site_eV": {"(+2/0)": {"r²SCAN": -0.3, "HSE06": -0.52, "DD-PBE0": -1.11, "HISS": -0.78, "HSE06, relaxed": -0.54}, "(+2/+1)": {"r²SCAN": 0.11, "HSE06": -0.1, "DD-PBE0": -0.69, "HISS": -0.34, "HSE06, relaxed": -0.13}, "(+1/0)": {"r²SCAN": -0.7, "HSE06": -0.95, "DD-PBE0": -1.54, "HISS": -1.22, "HSE06, relaxed": -0.96}}, "correlation_energy_U_there,_the_second_electron's_level_less_the_first's_eV": {"r²SCAN": -0.8, "HSE06": -0.85, "DD-PBE0": -0.85, "HISS": -0.88, "HSE06, relaxed": -0.83}, "notes": ["Adding this defect and undoing it lowered the cell by 0.18 eV in r²SCAN, so the search began again from the lower cell, in which the chosen O may have moved, and all values are counted from that.", "At charge +2, a plain relaxation, as the O left it, took the vacancy to another site, and lower than its form at the chosen site settled, so it settled from there instead.", "At charge +2, the film doesn't go back once the defect is undone, but in r²SCAN stays 0.19 eV over where it began.", "In r²SCAN, the other charge is the stable one after that hop."], "note_on_the_runs": "A run of rough relaxations has up to four, with the time of all and the steps of the longest.", "run_times": ["rough r²SCAN relaxations of a search, in our DFT code, 92 runs (167 to 168 atoms): 63 to 1,130 s each on 8 vCPUs (AMD EPYC, Intel Xeon).", "relaxations with a learned potential, and not DFT, 5 runs (167 atoms): 4 to 8 s each on one shared H100.", "r²SCAN relaxation and single point, in our DFT code, 9 runs (167 to 168 atoms): 248 to 412 s each on 8 vCPUs (AMD EPYC, Intel Xeon).", "single points in HSE06, DD-PBE0, HISS, with the search for lower states, in our DFT code, 4 runs (167 to 168 atoms): 46 to 61 s each on one H200.", "HSE06 relaxation and single point, in our DFT code, 4 runs (167 to 168 atoms): 22 to 37 s each on one H200.", "rough r²SCAN relaxations of a search, in our DFT code, 8 runs (167 to 168 atoms): 372 to 3,174 s each on 4 vCPUs (AMD EPYC, Intel Xeon).", "single points in HSE06, DD-PBE0, HISS, with the search for lower states, in our DFT code (167 atoms): 147 s on one H100.", "HSE06 relaxation and single point, in our DFT code (167 atoms): 93 s on one H100.", "the molecule O₂ in each method, in our DFT code (2 atoms): 75 s on one H200.", "r²SCAN force constants by finite differences, in our DFT code (168 atoms): 333 s on 8 vCPUs (AMD EPYC).", "single points in r²SCAN, HSE06, DD-PBE0, HISS, with the search for lower states, in our DFT code (168 atoms): 176 s on one H200.", "single points in HSE06, with the search for lower states, in our DFT code (168 atoms): 39 s on one H200."]}